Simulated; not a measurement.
{"formula": "TmAuIn", "space_group": "P-62m", "property": "relaxed structure and formation energy", "method": {"name": "r²SCAN", "program": "our DFT code", "known_error": "On compounds of trivalent lanthanides with 4f in the core in our tests, it missed measured volumes by 1.5% and five formation enthalpies by 0.1 eV per atom on average. Its competing phases and elements may have used one too. Put on one zero, their energies agreed within 0.13 meV per atom in nine of ten, but about one magnetic run in fifty ended in another state."}, "notes": ["A learned potential took the relaxation's first steps, and DFT finished it. No distortion of lower symmetry was looked for, except any that an order of spins or orbitals brings, so the crystal may be unstable against one.", "The values with spin–orbit coupling rest on a further run, with no atom moved. All the others leave it out. The coupling's change in the states at the Fermi level is from a coarse mesh of k-points, which in our tests left it up to 0.06 per eV per atom off.", "The hull is built from a list of measured and predicted phases of these elements, in the same method. Most of those were relaxed by a learned potential and then loosely by DFT, which in a few left the potential's cell as it was.", "The states at the Fermi level are averaged over about 0.1 eV.", "A label such as Au1 counts that element's sites, in the structure's order.", "The formation energy is relative to hcp Tm (taken without spin, though weak 5d moments would lower it by about 25 meV per atom), fcc Au and tetragonal In.", "Tm is calculated as trivalent, with its 4f electrons held in the core, so their moment and levels are left out. Its PAW file is pslibrary's, regenerated with an added f projector that was set by agreement with VASP.", "Holding 4f in the core leaves false steps in formation energy from one lanthanide to the next. The energy above the hull mostly cancels these steps. A frozen 4f shell overstates the lanthanides' contraction. In our r²SCAN tests against measured cells, insulators' volumes were typically 2% too large with Pr or Nd and 1 to 2% too small with Dy to Tm, against 0.5% too large with Y, La or Lu.", "Its values with spin–orbit coupling are our DFT code's without it, plus the changes that VASP finds in r²SCAN, since our DFT code can't add it with our PAW files that hold 4f electrons in the core."], "structure": {"cell": {"a": 7.686, "c": 3.867}, "sites": [["Tm", "3f", 0.4022, 0, 0], ["Au", "1a", 0, 0, 0], ["Au", "2d", "1/3", "2/3", 0.5], ["In", "3g", 0.7358, 0, 0.5]], "relaxed_in": "r²SCAN", "before_relaxation": {"source": "a calculated one from the Materials Project", "space_group": "P-62m", "cell": {"a": 7.603, "c": 3.972}, "sites": [["Tm", "3f", 0.4043, 0, 0], ["Au", "1a", 0, 0, 0], ["Au", "2d", "1/3", "2/3", 0.5], ["In", "3g", 0.7391, 0, 0.5]]}}, "values": {"formation_energy_eV_per_atom": -0.86, "energy_above_hull_meV_per_atom": 0, "band_gap_eV": 0.0, "states_at_fermi_level_per_eV_per_atom": 0.31, "unenhanced_sommerfeld_coefficient_mJ_per_K2_per_mol_of_atoms": 0.73, "density_g_per_cm3": 12.11, "volume_Å3_per_atom": 21.98, "magnetic_order_without_4f_moments": "none", "formation_energy_with_spin_orbit_eV_per_atom": -0.865, "band_gap_with_spin_orbit_eV": 0.0, "states_at_fermi_level_with_spin_orbit_per_eV_per_atom": 0.3, "dimensions_of_bonding": 3, "is_polar": false, "nearest_neighbours_Å": {"Au–In": 2.8, "Tm–Au": 3.04}, "neighbours": {"Tm": "5 Au (4 at 3.04 and 1 at 3.09 Å) and 6 In (2 at 3.21 and 4 at 3.34 Å)", "Au1": "6 In at 2.80 Å and 3 Tm at 3.09 Å", "Au2": "3 In at 2.86 Å and 6 Tm at 3.04 Å", "In": "4 Au (2 at 2.80 and 2 at 2.86 Å) and 6 Tm (2 at 3.21 and 4 at 3.34 Å)"}, "shortest_distances_of_other_pairs_Å": {"In–In": 3.52, "Tm–Tm": 3.87, "Au–Au": 3.87}, "lowest_mixture_of_other_formulas": [{"formula": "Tm2Au2In", "space_group": "P4/mbm", "share_of_atoms": 0.556, "formation_energy_eV_per_atom": -0.936, "structure_is_from": "the Materials Project"}, {"formula": "TmIn3", "space_group": "Pm-3m", "share_of_atoms": 0.222, "formation_energy_eV_per_atom": -0.477, "structure_is_from": "the Materials Project"}, {"formula": "TmAu2In", "space_group": "Fm-3m", "share_of_atoms": 0.222, "formation_energy_eV_per_atom": -0.783, "structure_is_from": "the Materials Project"}], "energy_above_that_mixture_meV_per_atom": -60}, "notes_on_the_results": {"notes": ["Learned potentials relaxed some other structures of this formula and put them higher, and DFT didn't calculate them, so one may still be lower. The nearest are in space groups Pnma and C2/m, and are estimated to lie about 40 and 80 meV per atom higher.", "The relaxed crystal is itself among the listed phases, one from the Materials Project, and the Materials Project or the COD lists a sample in its space group.", "No lower state came from starting with parallel spins."]}, "run_times": {"relaxation_and_ground_state": ["The learned potential PET-OMat, first guess at the structure, which DFT may not use (9 atoms): 9 s on 4 vCPUs (AMD EPYC).", "Our DFT code, r²SCAN single point, 5 runs (9 atoms): from 9 s (225 k-points, light settings) to 32 s (637 k-points) on 4 vCPUs (AMD EPYC), summing to 99 s.", "Our DFT code, r²SCAN relaxation (9 atoms, 250 k-points, 6 steps): 31 s on 4 vCPUs (AMD EPYC).", "Our DFT code, r²SCAN relaxation (9 atoms, 637 k-points, 5 steps): 20 s on 16 vCPUs (AMD EPYC).", "Our DFT code, r²SCAN single point with band energies (9 atoms, 250 k-points, bands at 128 k-points): 20 s on 16 vCPUs (AMD EPYC)."]}}